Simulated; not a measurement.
{"title": "Co-reactant's ligand exchange, on α-cristobalite SiO₂(101) with 4.9 single silanols per nm²: first AlEt₃ monomer binds at O–H and loses Et as C₂H₆; and in this step H₂O₂ replaces the grafted group's Et with OOH, releasing C₂H₆", "sort": "co-reactant's ligand exchange", "process": "Steps of this sort occur in a co-reactant's half-cycle of atomic layer deposition. These molecules and this surface are one of many combinations that were calculated for comparison, and need not be a working process.", "equation": "O–AlEt₂* + H₂O₂ → O–AlEt(OOH)* + C₂H₆", "notation": "A star marks what is bound to the surface. The atoms before a grafted atom count the surface's hydrogens that its ligands have taken, and it may be bonded to more. Et is ethyl.", "surface": "α-cristobalite SiO₂(101) with 4.9 single silanols per nm², carrying the product of O–H* + AlEt₃ → O–AlEt₂* + C₂H₆. Its Al atom is bonded to one O and one OH of the face's own", "molecules": ["AlEt₃, triethylaluminium", "H₂O₂, hydrogen peroxide", "C₂H₆, ethane"], "series": [{"series": "on α-cristobalite SiO₂(101) with 4.9 single silanols per nm²: first MEt₃ binds at O–H and loses Et as C₂H₆; and in this step H₂O₂ replaces the grafted group's Et with OOH, releasing C₂H₆", "what_changes": "the central atom M", "here": "Al"}, {"series": "on α-cristobalite SiO₂(101) with 4.9 single silanols per nm²: first AlL₃ binds at O–H and loses L as HL; and in this step H₂O₂ replaces the grafted group's L with OOH, releasing HL", "what_changes": "the ligand L", "here": "Et"}, {"series": "on α-cristobalite SiO₂(101) with 4.9 single silanols per nm²: first AlEt₃ monomer binds at O–H and loses Et as C₂H₆; and in this step HY replaces the grafted group's Et with Y, releasing C₂H₆", "what_changes": "the molecule HY", "here": "H₂O₂"}], "method": {"slab": "The slab was cut from the bulk crystal, with two sheets of tetrahedra. Its lowest layers are held at the bulk's places, and their cut bonds are capped with H. Its top was annealed with the learned potential PET-MAD-S 1.6, and r²SCAN+rVV10 then chose among several forms. The cell has r²SCAN+rVV10's own lattice constants. For this record DFT relaxed all but the 40 held atoms of the slab's 126 (AlSi₃₂C₄H₂₅O₆₄), in a periodic cell of 12.86 by 12.86 Å at 99° (1.63 nm²) that is 25 Å high. Any DFT that went into making the slab beforehand, as for its lattice constants, was done in our DFT code, another plane-wave PAW code.", "dft": "Plane-wave PAW DFT in VASP 6.6.1, with a cutoff of 500 eV, the Γ point alone, Gaussian smearing of 0.01 eV and a dipole correction. Each gas is one molecule in a box, at the same cutoff. The PAW datasets are VASP's Al, C_GW_new, H_GW, O_GW_new and Si, whose projectors are applied in real space on slabs. Structures were converged on r²SCAN+rVV10's own forces, to 0.03 eV/Å unless a doubt says otherwise, by our optimiser, in which a learned potential only chooses the next point. Each energy is then a single point from a fresh start, with its total moment held at a whole number. Where a closed shell on a slab had orbitals that polarise easily, or a narrow gap, a start with opposed moments was tried too, and a triplet if that won, if the gap was narrow or, in r²SCAN+rVV10, if one atom had filled and empty levels close together. A molecule with a small gap was tried at other total moments. Other methods began from r²SCAN+rVV10's moments, and on a slab kept an open shell's total. The lowest state is given, and that search can miss a lower one. The values in HSE06-D3(BJ), rev-vdW-DF2 and RPBE are such single points on r²SCAN+rVV10's structures, and not those methods' own minima or saddles. RPBE has no dispersion term, so can put a state that dispersion binds, as it does a large adsorbed molecule, far too high. Short launches in RPBE start each run, seed its spins, and print the charges of r²SCAN+rVV10's orbitals, which they then hold still. Their energies and forces, of which VASP can warn, aren't used.", "search": "Paths were searched with the potential PET-MAD (PET-MAD-S 1.6, learned from r²SCAN without spin), with D3(BJ) added. From 6 choices of reacting atoms it relaxed 217 poses with the bonds half made, tried to climb from 32 of them to saddles, and drove the bonds from 20 other starts, and found 43 paths, repeats included. The choices were of these sorts: at the grafted Al, with the molecule's hydrogen going straight to the Et; at the grafted Al, with the molecule's proton passed on by an OH bonded to one Si; at the grafted Al, with the molecule's proton passed on by an OH bonded to one Al and one Si. A second learned potential made 172 further searches for saddles and relaxed 200 poses of the adsorbed gas. The path that is given began as the second potential's proposal. 10 of the lowest paths were then tried in DFT. The record gives one that runs downhill from the gas if there is one, and otherwise the lowest, preferring those without side reactions. Each saddle has a negative curvature in DFT, and was followed down on both sides. A lower path, or another reaction altogether, may exist. Any barrier between the gas and the path's start wasn't searched for in DFT.", "clusters": "A value “on a cluster” is the slab's in HSE06-D3(BJ), plus the named method's less HSE06-D3(BJ)'s on C3H15AlO4Si, which is cut from each structure around the reacting atoms, with H on its 5 cut bonds. A gas is its own cluster. Those runs are PySCF's, all-electron and scalar-relativistic (X2C), with density fitting and no counterpoise correction. The functionals are in x2c-TZVPPall with added diffuse functions, and the VV10 and rVV10 terms are evaluated on densities that were converged without them. CCSD(T) is on restricted Hartree–Fock orbitals in x2c-TZVPPall, with a frozen core, and without the empty natural orbitals that MP2 and HSE06 hardly fill. MP2 adds those orbitals and the step to x2c-QZVPPall with diffuse functions, without extrapolating. Whatever the cluster leaves out, such as most of a molecule's binding by dispersion, stays the hybrid's. As a test of the cut, the change from r²SCAN+rVV10 to HSE06-D3(BJ) in the barrier differs by 0.02 eV between cluster and slab, or 3% of that value. In six other cases, ωB97M-V's values on a cluster lay a mean 0.07 eV (6%) from its values on the whole slab in our DFT code, mostly binding more, and 0.19 eV (25%) for one adsorption.", "zero_point_terms": "They are harmonic, from the vibrations of 19 atoms at and around the reacting bonds, with all the others held. Each is for r²SCAN+rVV10's own states, and needn't suit a method whose value is between others. DFT's are from central differences of 0.03 Å, which soften the turning of an X–H, so that a free H₂'s or HF's reads up to about 200i cm⁻¹. "}, "known_errors": ["This sort of step missed our check against measurements. Against 4 measured apparent activation energies, of silanes with silica's OH and of water with Al–CH₃, with zero-point terms added, r²SCAN+rVV10 was off by 0.27 eV on average (31% of their mean size), and too low in 2. On the same structures the error was 0.26 eV (30%) in HSE06-D3(BJ), 0.28 eV (33%) in rev-vdW-DF2, 0.48 eV (56%) in RPBE. Of 5 differences over 0.3 eV between those cases, r²SCAN+rVV10 had the right sign in 3, and was off by 0.45 eV (55%) on average. One reference was measured in supercritical CO₂, and one is our slope through two measured rates. No barrier of a metal precursor, or on a nitride, was checked. As a rough test of energies, one molecule's ligand exchanges in r²SCAN+rVV10 released this share of a whole cycle's measured heat, which includes the film's condensation: 72% for Al₂O₃. These checks, and any counts of repeated searches, are from calculations in our DFT code, another code. On our DFT code's structures for 81 cases, VASP's barriers and energies differed from that code's by a mean 0.016 eV in r²SCAN+rVV10 (1.4% of their mean size), by 0.009 eV or less in HSE06-D3(BJ) and RPBE (under 1%), and by 0.031 eV in rev-vdW-DF2 (3%). In the 38 quickest of 64 cases that were repeated whole, r²SCAN+rVV10's values differed by a median 0.013 eV (1%). But three of those searches ended with another path or site, and had values up to fourfold, or 1.5 eV, apart.", "In 97 random steps of this kind, searched with one potential, a second search with twice the tries found a path more than 0.1 eV lower, or one with no barrier, in 16, where barriers averaged 0.9 eV. Three slower ones hadn't ended, and neither search can find a mechanism that wasn't among its routes.", "In our DFT code, a finer k-mesh moved barriers and reaction energies by under 0.01 eV on average (under 1%), and by 0.17 eV at most.", "Energies are electronic ones, extrapolated to no smearing, with no zero-point, thermal or entropy terms and no spin–orbit coupling. They hold for this slab and coverage, and the slab's size wasn't varied for this case."], "doubts": ["Some of these results are doubtful; see the notes after them."], "reacting_bonds": {"site_and_mechanism": "at the grafted Al, with the molecule's proton passed on by an OH bonded to one Al and one Si", "bonds_to_form": ["Al112–O127", "H129–O104", "H108–C114"], "bonds_to_break": ["O127–H129", "O104–H108", "Al112–C114"]}, "outcome": "One saddle was found on the path.", "values": [{"quantity": "barrier", "definition": "The energy of the saddle less that of the adsorbed complex. The path itself starts 0.06 eV above the latter, and no barrier between those two was calculated.", "eV": {"r²SCAN+rVV10": 0.67, "CCSD(T) on a cluster": 0.98, "HSE06-D3(BJ)": 0.83, "rev-vdW-DF2": 0.65, "RPBE": 0.82, "ωB97M-V on a cluster": 0.97}, "agreement": "The slab's 3 methods with dispersion span 0.18 eV, or 27% of r²SCAN+rVV10's value.", "zero_point_term_to_add_eV": {"r²SCAN+rVV10": -0.14}}, {"quantity": "saddle's energy from the gas", "definition": "The energy of the saddle less that of the reactants apart. It's negative where the saddle lies below the gas's level.", "eV": {"r²SCAN+rVV10": -0.27, "CCSD(T) on a cluster": 0.13, "HSE06-D3(BJ)": -0.06, "rev-vdW-DF2": -0.21, "RPBE": 0.33, "ωB97M-V on a cluster": 0.11}, "agreement": "The slab's 3 methods with dispersion agree on the sign, and span 0.21 eV, or 78% of r²SCAN+rVV10's value. RPBE, without dispersion, has the opposite sign to r²SCAN+rVV10. CCSD(T) on a cluster has the opposite sign to r²SCAN+rVV10. ωB97M-V on a cluster has the opposite sign to r²SCAN+rVV10.", "zero_point_term_to_add_eV": {"r²SCAN+rVV10": -0.06}}, {"quantity": "reverse barrier", "definition": "The energy of the saddle less that of the path's end.", "eV": {"r²SCAN+rVV10": 1.12, "CCSD(T) on a cluster": 1.43, "HSE06-D3(BJ)": 1.22, "rev-vdW-DF2": 1.11, "RPBE": 1.39, "ωB97M-V on a cluster": 1.4}, "agreement": "The slab's 3 methods with dispersion span 0.11 eV, or 10% of r²SCAN+rVV10's value.", "zero_point_term_to_add_eV": {"r²SCAN+rVV10": -0.13}}, {"quantity": "adsorption energy", "definition": "The energy of the adsorbed complex less that of the reactants apart. It's negative where the gas binds. The value includes a change of the surface's own, in which O104–Al112 parted. Only places near the reacting sites were searched.", "eV": {"r²SCAN+rVV10": -0.94, "CCSD(T) on a cluster": -0.85, "HSE06-D3(BJ)": -0.89, "rev-vdW-DF2": -0.87, "RPBE": -0.49, "ωB97M-V on a cluster": -0.86}, "agreement": "The slab's 3 methods with dispersion agree on the sign, and span 0.07 eV, or 7% of r²SCAN+rVV10's value. RPBE, without dispersion, has the same sign as r²SCAN+rVV10.", "zero_point_term_to_add_eV": {"r²SCAN+rVV10": 0.08}}, {"quantity": "reaction energy", "definition": "The energy of the products apart less that of the reactants apart. It's negative where the step releases energy. The surface after was relaxed from this path's end, and may not be in its lowest form.", "eV": {"r²SCAN+rVV10": -1.47, "CCSD(T) on a cluster": -1.44, "HSE06-D3(BJ)": -1.34, "rev-vdW-DF2": -1.43, "RPBE": -1.58, "ωB97M-V on a cluster": -1.36}, "agreement": "The slab's 3 methods with dispersion agree on the sign, and span 0.13 eV, or 9% of r²SCAN+rVV10's value. RPBE, without dispersion, has the same sign as r²SCAN+rVV10.", "zero_point_term_to_add_eV": {"r²SCAN+rVV10": 0.03}}, {"quantity": "reaction energy to the lowest product found", "definition": "The same equation's energy, to the lowest product of a separate search over sites and conformers, which a learned potential proposed and DFT relaxed. No path to that product was calculated. This case's series take this value. Its route or site, before it relaxed: at the grafted Al, with the molecule's proton passed on by an OH bonded to one Al and one Si. In it O104 is bonded to H129, Si81 and Al112; Al112 is bonded to O98, O127, O104 and C121; O127 is bonded to O128 and Al112; H129 is bonded to O104.", "eV": {"r²SCAN+rVV10": -1.94, "HSE06-D3(BJ)": -1.75, "rev-vdW-DF2": -1.82, "RPBE": -1.86}, "agreement": "The slab's 3 methods with dispersion agree on the sign, and span 0.19 eV, or 10% of r²SCAN+rVV10's value. RPBE, without dispersion, has the same sign as r²SCAN+rVV10."}, {"quantity": "reaction energy before anything leaves", "definition": "The energy of the path's end less that of the reactants apart.", "eV": {"r²SCAN+rVV10": -1.39, "CCSD(T) on a cluster": -1.29, "HSE06-D3(BJ)": -1.28, "rev-vdW-DF2": -1.32, "RPBE": -1.06, "ωB97M-V on a cluster": -1.29}, "agreement": "The slab's 3 methods with dispersion agree on the sign, and span 0.11 eV, or 8% of r²SCAN+rVV10's value. RPBE, without dispersion, has the same sign as r²SCAN+rVV10.", "zero_point_term_to_add_eV": {"r²SCAN+rVV10": 0.07}}, {"quantity": "desorption energy of what leaves", "definition": "The energy of the products apart less that of the path's end. It includes the surface's relaxation afterwards, and no barrier to it was searched for.", "eV": {"r²SCAN+rVV10": -0.08, "CCSD(T) on a cluster": -0.14, "HSE06-D3(BJ)": -0.06, "rev-vdW-DF2": -0.1, "RPBE": -0.52, "ωB97M-V on a cluster": -0.07}, "agreement": "The slab's 3 methods with dispersion agree on the sign, and span 0.04 eV. RPBE, without dispersion, has the same sign as r²SCAN+rVV10.", "zero_point_term_to_add_eV": {"r²SCAN+rVV10": -0.04}}], "rate_constants": {"about": "log₁₀ of rates in s⁻¹ over one saddle at one site, by harmonic transition-state theory. Each takes its method's energies, and r²SCAN+rVV10's quantum vibrations of the atoms that the zero-point terms cover, with those under 50 cm⁻¹ raised to that. The spread is that of the methods with dispersion. It isn't the whole error, since tunnelling, other paths, anharmonic motion and the other atoms' entropy are left out. None is given where a barrier is too low for the theory, or from a molecule that the method binds by under 3kT. They haven't been checked against measurements, and aren't rates of growth or etching.", "tables": [{"of": "From the gas over the saddle. It's for a free site and an ideal gas at 1 Torr, and holds while adsorbed molecules mostly desorb again. None is given where they would mostly fill the site.", "rates": [{"celsius": 100, "log10_per_second": {"r²SCAN+rVV10": null, "CCSD(T) on a cluster": -0.4, "HSE06-D3(BJ)": 2.2, "rev-vdW-DF2": 4.3, "RPBE": -3.1, "ωB97M-V on a cluster": -0.1}}, {"celsius": 200, "log10_per_second": {"r²SCAN+rVV10": 4.0, "CCSD(T) on a cluster": -0.3, "HSE06-D3(BJ)": 1.8, "rev-vdW-DF2": 3.4, "RPBE": -2.4, "ωB97M-V on a cluster": -0.1}, "spread_in_decades": 4.3}, {"celsius": 300, "log10_per_second": {"r²SCAN+rVV10": 3.4, "CCSD(T) on a cluster": -0.2, "HSE06-D3(BJ)": 1.5, "rev-vdW-DF2": 2.9, "RPBE": -1.9, "ωB97M-V on a cluster": 0.0}, "spread_in_decades": 3.6}, {"celsius": 400, "log10_per_second": {"r²SCAN+rVV10": 3.0, "CCSD(T) on a cluster": -0.1, "HSE06-D3(BJ)": 1.4, "rev-vdW-DF2": 2.5, "RPBE": -1.6, "ωB97M-V on a cluster": 0.1}, "spread_in_decades": 3.1}]}, {"of": "From the adsorbed complex over the saddle. The molecule can desorb instead, so this doesn't rank gases by how readily they react.", "rates": [{"celsius": 100, "log10_per_second": {"r²SCAN+rVV10": 5.4, "CCSD(T) on a cluster": 1.2, "HSE06-D3(BJ)": 3.2, "rev-vdW-DF2": 5.6, "RPBE": 3.3, "ωB97M-V on a cluster": 1.3}, "spread_in_decades": 4.4}, {"celsius": 200, "log10_per_second": {"r²SCAN+rVV10": 6.9, "CCSD(T) on a cluster": 3.6, "HSE06-D3(BJ)": 5.2, "rev-vdW-DF2": 7.1, "RPBE": 5.3, "ωB97M-V on a cluster": 3.7}, "spread_in_decades": 3.5}, {"celsius": 300, "log10_per_second": {"r²SCAN+rVV10": 7.9, "CCSD(T) on a cluster": 5.1, "HSE06-D3(BJ)": 6.5, "rev-vdW-DF2": 8.0, "RPBE": 6.5, "ωB97M-V on a cluster": 5.2}, "spread_in_decades": 2.9}, {"celsius": 400, "log10_per_second": {"r²SCAN+rVV10": 8.6, "CCSD(T) on a cluster": 6.2, "HSE06-D3(BJ)": 7.4, "rev-vdW-DF2": 8.7, "RPBE": 7.4, "ωB97M-V on a cluster": 6.3}, "spread_in_decades": 2.5}]}]}, "notes": ["HSE06-D3(BJ)'s exact exchange is on VASP's coarser grid (PRECFOCK = Fast). "], "states": {"about": "All of these are r²SCAN+rVV10's, unless a key names another method. An atom's number is its place in the cell, and a bonded neighbour is any atom within about 1.3 times the sum of the covalent radii, which at a saddle can be a mere contact. Energies count from the surface before the step, with any arriving gas far away. An imaginary wavenumber is from DFT's curvature along a direction that the optimiser's model gave, so its size is roughly a lower limit. Stiff vibrations are the harmonic ones above 1300 cm⁻¹, of the atoms around the reacting bonds alone. A slab's gap and edges are those of the whole thin slab at its k-points, surface states and underside included, so they aren't the material's own. Where a molecule has no bound empty level, its LUMO is a state of its box. The dipole is the whole cell's, and is positive where its positive end is on top. Bader's charges are from VASP's smooth valence density, in basins that critic2 found, and in tests lay up to 0.23 e from those of our DFT code (about 6% of Si's, and 10% of H's). ", "in_order": [{"state": "the surface before the step", "is": "a minimum", "lengths_Å": {"H108–C114": 3.79, "O104–H108": 0.98, "Al112–C114": 1.97}, "bonded_neighbours_Å": {"O104": "H108 0.98, Si81 1.68, Al112 2.01", "H108": "O104 0.98", "Al112": "O98 1.75, O104 2.01, C121 1.96, C114 1.97", "C114": "H118 1.10, H119 1.10, C113 1.54, Al112 1.97"}, "bader_charges_e": {"O104": -1.54, "H108": 0.7, "Al112": 2.36, "C114": -0.59}, "gap_eV": {"r²SCAN+rVV10": 4.27, "HSE06-D3(BJ)": 5.11}, "band_edges_from_the_vacuum_eV": {"r²SCAN+rVV10": {"highest_filled": -5.91, "lowest_empty": -1.64}, "HSE06-D3(BJ)": {"highest_filled": -6.53, "lowest_empty": -1.42}}, "dipole_e_Å": -0.14}, {"state": "the arriving gas", "is": "a molecule of H₂O₂", "lengths_Å": {"O127–H129": 0.97}, "stiff_vibrations_per_cm": [1327, 1430, 3727, 3729], "bonded_neighbours_Å": {"O127": "H129 0.97, O128 1.45", "H129": "O127 0.97"}, "bader_charges_e": {"O127": -0.61, "H129": 0.61}, "homo_lumo_gap_eV": {"r²SCAN+rVV10": 5.93, "HSE06-D3(BJ)": 7.35}}, {"state": "the adsorbed complex", "is": "a minimum off the path, the lowest that was found with the gas whole, which may lie at another site", "energy_eV": -0.94, "lengths_Å": {"O127–H129": 1.0, "O127–Al112": 1.92, "H129–O104": 1.62}, "bonded_neighbours_Å": {"O104": "H108 0.97, Si81 1.65", "Al112": "O98 1.75, O127 1.92, C121 1.96, C114 1.97", "O127": "H129 1.00, O128 1.46, Al112 1.92", "H129": "O127 1.00"}, "bader_charges_e": {"O104": -1.48, "Al112": 2.35, "O127": -0.82, "H129": 0.68, "sum over the atoms from the gas": -0.07}, "gap_eV": {"r²SCAN+rVV10": 3.97, "HSE06-D3(BJ)": 4.99}, "dipole_e_Å": -0.16, "other_bonds_since_the_reactants": "O104–Al112 parted"}, {"state": "the path's start", "is": "a minimum", "energy_eV": -0.88, "lengths_Å": {"Al112–O127": 1.95, "H129–O104": 1.59, "H108–C114": 3.84, "O127–H129": 1.0, "O104–H108": 0.96, "Al112–C114": 1.97}, "other_bonds_since_the_reactants": "O104–Al112 parted"}, {"state": "the saddle", "is": "a saddle", "energy_eV": -0.27, "lengths_Å": {"Al112–O127": 1.87, "H129–O104": 1.36, "H108–C114": 1.4, "O127–H129": 1.09, "O104–H108": 1.25, "Al112–C114": 2.09}, "angles_deg": {"H129–O127–Al112": 101, "C114–Al112–O127": 106, "O127–H129–O104": 156, "H108–O104–H129": 85, "O104–H108–C114": 167, "Al112–C114–H108": 73}, "imaginary_wavenumber_per_cm": 1152, "bonded_neighbours_Å": {"O104": "H108 1.25, Si81 1.61", "H108": "O104 1.25, C114 1.40", "Al112": "O98 1.74, O127 1.87, C121 1.94, C114 2.09", "C114": "H119 1.10, H118 1.11, H108 1.40, C113 1.53, Al112 2.09", "O127": "H129 1.09, O128 1.46, Al112 1.87", "H129": "O127 1.09"}, "bader_charges_e": {"O104": -1.45, "H108": 0.45, "Al112": 2.38, "C114": -0.61, "O127": -0.82, "H129": 0.68}, "gap_eV": {"r²SCAN+rVV10": 4.85, "HSE06-D3(BJ)": 5.97}, "dipole_e_Å": 0.11, "other_bonds_since_the_reactants": "O104–Al112 parted"}, {"state": "the path's end", "is": "a minimum", "energy_eV": -1.39, "lengths_Å": {"Al112–O127": 1.74, "H129–O104": 0.99, "H108–C114": 1.1, "O127–H129": 1.65, "O104–H108": 2.63, "Al112–C114": 2.69}, "bonded_neighbours_Å": {"O104": "H129 0.99, Si81 1.60", "H108": "C114 1.10", "Al112": "O98 1.72, O127 1.74, C121 1.93", "C114": "H119 1.09, H108 1.10, H118 1.11, C113 1.52", "O127": "O128 1.46, Al112 1.74", "H129": "O104 0.99"}, "bader_charges_e": {"O104": -1.52, "H108": 0.02, "Al112": 2.36, "C114": -0.04, "O127": -0.84, "H129": 0.71}, "gap_eV": {"r²SCAN+rVV10": 4.92, "HSE06-D3(BJ)": 6.16}, "dipole_e_Å": 0.18, "other_bonds_since_the_reactants": "O104–Al112 parted"}, {"state": "the surface after the step", "is": "a minimum", "lengths_Å": {"Al112–O127": 1.79, "H129–O104": 0.98, "O127–H129": 1.75}, "stiff_vibrations_per_cm": [1357, 1430, 3013, 3058, 3115, 3415], "bonded_neighbours_Å": {"O104": "H129 0.98, Si81 1.60", "Al112": "O98 1.72, O127 1.79, O128 1.88, C121 1.93", "O127": "O128 1.52, Al112 1.79", "H129": "O104 0.98"}, "bader_charges_e": {"O104": -1.54, "Al112": 2.38, "O127": -0.71, "H129": 0.73}, "gap_eV": {"r²SCAN+rVV10": 4.3, "HSE06-D3(BJ)": 5.74}, "band_edges_from_the_vacuum_eV": {"r²SCAN+rVV10": {"highest_filled": -7.0, "lowest_empty": -2.7}, "HSE06-D3(BJ)": {"highest_filled": -7.69, "lowest_empty": -1.95}}, "dipole_e_Å": -0.08, "other_bonds_since_the_reactants": "Al112–O128 formed, and O104–Al112 parted"}, {"state": "the leaving gas", "is": "a molecule of C₂H₆", "lengths_Å": {"H108–C114": 1.09}, "bonded_neighbours_Å": {"H108": "C114 1.09", "C114": "H108 1.09, H118 1.09, H119 1.09, C113 1.52"}, "bader_charges_e": {"H108": -0.01, "C114": 0.11}, "homo_lumo_gap_eV": {"r²SCAN+rVV10": 8.34, "HSE06-D3(BJ)": 8.75}}]}, "structures": {"about": "Positions in Å of the reacting groups and the atoms that hold them, with the vacuum along +z. The slab is periodic in its plane, so two bonded atoms may be printed a cell apart. The minima and saddles are r²SCAN+rVV10's.", "the path's start": "Si81 5.09 12.36 12.73; O98 1.22 11.30 13.81; O104 4.98 11.69 14.23; H108 5.72 11.85 14.83; Al112 1.57 11.01 15.51; C113 3.15 12.40 17.57; C114 2.28 12.66 16.33; H115 4.02 11.78 17.32; H116 3.54 13.32 18.02; H117 2.60 11.87 18.35; H118 1.46 13.33 16.62; H119 2.88 13.21 15.59; C121 0.37 9.78 16.43; O127 3.17 10.01 15.02; O128 3.83 9.20 16.03; H129 3.89 10.64 14.72; H130 4.25 8.55 15.42", "the saddle": "Si81 5.00 12.37 12.80; O98 1.39 11.41 13.80; O104 4.74 11.71 14.24; H108 3.84 12.14 15.00; Al112 2.07 10.97 15.34; C113 3.84 12.37 17.34; C114 3.07 12.66 16.05; H115 4.90 12.22 17.12; H116 3.76 13.19 18.06; H117 3.48 11.46 17.84; H118 2.01 12.89 16.28; H119 3.38 13.62 15.62; C121 0.89 10.11 16.62; O127 3.41 9.79 14.78; O128 3.98 9.08 15.91; H129 4.18 10.49 14.45; H130 4.51 8.43 15.39", "the path's end": "Si81 5.08 12.34 12.84; O98 1.21 11.27 13.83; O104 5.06 11.74 14.32; H108 2.85 12.55 15.50; Al112 1.61 10.43 15.28; C113 3.48 12.29 17.56; C114 2.44 12.67 16.51; H115 4.38 12.89 17.42; H116 3.10 12.47 18.57; H117 3.76 11.24 17.48; H118 1.50 12.10 16.65; H119 2.12 13.72 16.58; C121 0.26 9.62 16.41; O127 3.29 9.98 15.14; O128 3.59 8.84 16.00; H129 4.48 10.99 14.60; H130 4.15 8.34 15.36"}, "notes_on_the_results": {"doubts": ["The products apart lie below the path's end, so the surface or the molecule has rearranged, and the desorption energy is no plain binding energy."]}, "run_times": ["search for the lowest product with the learned potential PET-MAD and D3(BJ), 2 runs (130 to 134 atoms): 526 to 576 s each on 16 vCPUs (AMD EPYC).", "first guesses at the step's saddles with the learned potential PET-MAD and D3(BJ), 2 runs (130 to 134 atoms): 420 to 830 s each on 16 vCPUs (AMD EPYC, Intel Xeon).", "relaxations with a learned potential, and not DFT, 3 runs (122 to 130 atoms): 42 to 60 s each on one shared H100.", "checks of the proposed structures with the learned potential PET-MAD and D3(BJ), 3 runs (130 to 134 atoms): 57 to 1,493 s each on 8 vCPUs (AMD EPYC, Intel Xeon).", "search for the step's paths with the learned potential PET-MAD and D3(BJ) (130 atoms): 4,498 s on 16 vCPUs (Intel Xeon).", "searches for saddles and their ends with a learned potential, and not DFT, 3 runs (130 atoms): 41 to 181 s each on one shared H100.", "single points of a molecule or a capped cluster in HSE06-D3(BJ), ωB97M-V, r²SCAN+rVV10, in a triple-zeta basis, in PySCF, 7 runs (4 to 24 atoms): 15 to 217 s each on 8 vCPUs (AMD EPYC).", "CCSD(T) of a molecule or a capped cluster in a triple-zeta basis, with MP2 in a quadruple-zeta one, in PySCF, 5 runs (16 to 24 atoms): 242 to 1,233 s each on 16 vCPUs (AMD EPYC, Intel Xeon).", "CCSD(T) of a molecule or a capped cluster in a triple-zeta basis, with MP2 in a quadruple-zeta one, in PySCF, 2 runs (4 to 8 atoms): 10 to 15 s each on 8 vCPUs (AMD EPYC)."]}